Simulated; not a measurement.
{"formula": "Mg4TeSe3", "space_group": "R3m", "property": "dielectric response", "method": {"name": "r²SCAN perturbation theory for the field, and r²SCAN+rVV10 finite displacements for the vibrations, at 0 K", "program": "dft", "known_error": "In our tests against measurements, in r²SCAN, electronic permittivities of main-group and closed-shell compounds were typically 4% too high (65 crystals), and static ones under 20 were 4% off (85, mostly measured at room temperature)."}, "notes": ["The indices and the reflectance, at normal incidence, hold well below the gap and above the vibrations, and the polarisability is by Clausius and Mossotti's relation. A single permittivity is a mean over directions, and the single index and the reflectance follow from the mean electronic permittivity. The principal indices are listed lowest first, and the birefringence is their spread.", "Tensors have x along a and y in the plane of a and b, and a Born tensor is that of the atom at its site's listed position, with a row for each direction of the field. An element's sites are numbered in the structure's order.", "The listed frequencies are harmonic, at Γ and transverse, with each degenerate set given once. Stability away from Γ wasn't calculated.", "The static permittivity is for a cell that keeps its shape, so it leaves out any part from a piezoelectric strain.", "The values leave out spin–orbit coupling.", "The remaining notes are on the crystal's structure and ground state.", "The gap in r²SCAN+rVV10 is typically 20 to 30% too narrow, by our tests.", "With spin–orbit coupling a gap in r²SCAN+rVV10 is usually too narrow, so it needn't be nearer the real one than the gap without."], "structure": {"cell": {"a": 4.278, "c": 42.023}, "sites": [["Mg", "3a", 0, 0, 0], ["Mg", "3a", 0, 0, 0.2403], ["Mg", "3a", 0, 0, 0.4936], ["Mg", "3a", 0, 0, 0.7467], ["Te", "3a", 0, 0, 0.3065], ["Se", "3a", 0, 0, 0.0611], ["Se", "3a", 0, 0, 0.5547], ["Se", "3a", 0, 0, 0.8078]], "relaxed_in": "r²SCAN+rVV10", "starting_structure": "a calculated one, made by putting other elements into a structure from the Materials Project or the Crystallography Open Database and relaxing it with the learned potential PET-OMat"}, "values": {"static_permittivity": 6.88, "electronic_permittivity": 4.48, "ionic_permittivity": 2.4, "refractive_index": 2.12, "principal_refractive_indices": [2.111, 2.118, 2.118], "birefringence": 0.006, "reflectance_below_the_gap": 0.128, "electronic_polarisability_Å3_per_formula_unit": 28.5, "static_permittivity_tensor": [[6.89, 0, 0], [0, 6.89, 0], [0, 0, 6.85]], "electronic_permittivity_tensor": [[4.49, 0, 0], [0, 4.49, 0], [0, 0, 4.46]], "born_charges_e": [{"site": "Mg1", "mean": 1.79, "tensor": [[1.8, 0, 0], [0, 1.8, 0], [0, 0, 1.77]]}, {"site": "Mg2", "mean": 1.92, "tensor": [[1.9, 0, 0], [0, 1.9, 0], [0, 0, 1.95]]}, {"site": "Mg3", "mean": 1.94, "tensor": [[1.92, 0, 0], [0, 1.92, 0], [0, 0, 1.96]]}, {"site": "Mg4", "mean": 1.94, "tensor": [[1.93, 0, 0], [0, 1.93, 0], [0, 0, 1.96]]}, {"site": "Te", "mean": -1.76}, {"site": "Se1", "mean": -1.94, "tensor": [[-1.94, 0, 0], [0, -1.94, 0], [0, 0, -1.95]]}, {"site": "Se2", "mean": -1.94, "tensor": [[-1.93, 0, 0], [0, -1.93, 0], [0, 0, -1.96]]}, {"site": "Se3", "mean": -1.94, "tensor": [[-1.93, 0, 0], [0, -1.93, 0], [0, 0, -1.97]]}], "infrared_active_frequencies_cm-1": [35, 43, 56, 100, 113, 158, 260, 261, 262, 264, 265, 301, 315, 331], "permittivity_that_each_adds": [0.0, 0.0, 0.0, 0.0, 0.01, 0.0, 0.07, 0.01, 0.62, 0.71, 0.9, 0.07, 0.0, 0.0], "other_optical_frequencies_cm-1": [], "highest_polar_longitudinal_frequency_cm-1": 339}, "ground_state": {"method": "r²SCAN+rVV10", "program": "dft", "energy_above_hull_meV_per_atom": 37, "magnetic_order": "none"}, "notes_on_the_results": {"notes": ["Of the 2.40 that the ions add to the mean permittivity, 0.90 comes from the vibration at 265 cm⁻¹ (kinetic energy 83% Mg and 12% Te), 0.71 from that at 264 cm⁻¹ (81% Mg and 14% Se) and 0.62 from that at 262 cm⁻¹ (78% Mg and 20% Se). The polar vibrations' mean frequency, weighted by what each adds and taken over inverse squares, is 265 cm⁻¹. That leaves out those under 262 cm⁻¹, which together add only 0.09.", "The lowest optical vibration's kinetic energy is 49% Te, 32% Se and 19% Mg, and the highest one's 85% Mg and 13% Se."]}, "run_times": {"this_property": ["r²SCAN+rVV10 finite-difference Γ-point phonons with their ground state (8 atoms, 100 k-points): 35 s on 16 vCPUs (AMD EPYC).", "r²SCAN DFPT permittivity and Born charges with their ground state (8 atoms, 100 k-points, further k-points of its own for the field's response): 15 s on 16 vCPUs (AMD EPYC).", "Together these used 13 vCPU-minutes."]}}